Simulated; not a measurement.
{"material": "amorphous SiO₂/largely crystalline HfO₂ with an oxide layer of 75% Al and 25% Nb", "family": "dipole layers between amorphous silica and largely crystalline hafnia", "design": {"dopant": "Nb", "codopant": "Al", "share": 75}, "added_cations_1e14_per_cm2": {"Al": 5.44, "Nb": 1.81}, "method": "Learned potentials made this structure. NEP89 quenched the two films, and PET-MAD relaxed them, and then, with every mass set to 25 u, melted the middle of the stack at 5000 K, held it at 3200 K for 4.5 ps, cooled it to 1400 K in 9 ps and then to 100 K, and relaxed it. r²SCAN at 500 eV (PAW, Γ point, dipole correction) then relaxed it for up to 12 steps, towards 0.12 eV/Å. Atoms tagged 0 stayed where the potentials put them, and those tagged 2 moved as one body. The undoped stacks' and crystalline oxides' values were calculated beforehand in the DFT code, with the same PAW files. A threshold shift is the vacuum step of a blank, which is the same stack with a layer of HfO₂, less this stack's.", "check_against_measurements": "This method missed its check: for six elements, differences between mean shifts were 0.32 V off, where 0.25 was allowed and predicting no change gives 0.44. That supports a large change's direction, and not its size. The other quantities are unchecked. Measured with Al alone, in other stacks: +40 mV for each 10¹⁴/cm² (Suarez-Segovia et al., IEEE Electron Device Letters), and +0.12 V for 0.56 nm of its oxide (Zheng et al., IEEE Transactions on Electron Devices, 2022). No measured shift was compared for Nb.", "limits": "There is no silicon channel, gate metal or fixed charge, and the layer was put at the interface by hand. The potentials have no explicit long-range electrostatics. PET-MAD's energies favour large dipoles more than r²SCAN's do, so it probably exaggerates differences between layers. The slab's free faces can set its gap. The melt's height is fixed by an assumed volume for each oxide, which the added thickness mostly repeats.", "note": "This is one small glass. Its step scatters from glass to glass by 0.6 to 1.2 V, depending on the layer, so only the mean of many is a prediction. A state's shares are as the DFT code divides it among the atoms, and another division would give other shares.", "zero_of_the_shifts": "The blank only adds HfO₂ to HfO₂, which should shift nothing, yet its vacuum step lies 0.26 ± 0.05 V from that of the stack with no layer, for an unknown cause. So the zero of these shifts is unsure by about that much, and those from the blank were mostly more negative than the measured ones.", "threshold_shift_of_all_cells_V": {"mean": 0.291, "standard_error": 0.074, "cells": 128, "mean_from_the_stack_with_no_layer": 0.556}, "r2SCAN": {"vacuum_step_hafnia_less_silica_eV": -2.16, "slab_gap_eV": 4.217, "highest_filled_state_shares": {"O": 0.95, "Si": 0.01, "Hf": 0.02, "Al": 0.01, "Nb": 0.0}, "lowest_empty_state_shares": {"O": 0.33, "Si": 0.01, "Hf": 0.05, "Al": 0.02, "Nb": 0.6}, "threshold_shift_V": 0.515, "largest_force_left_eV_per_angstrom": 0.097, "dopants": {"Al": {"effective_coordination_number": 3.84, "oxygen_bond_angstrom": 1.776, "share_of_its_oxygens_on_Si": 0.38, "share_of_its_oxygens_on_Hf": 0.62}, "Nb": {"effective_coordination_number": 4.09, "oxygen_bond_angstrom": 1.879, "share_of_its_oxygens_on_Si": 0.22, "share_of_its_oxygens_on_Hf": 0.67}}, "Si_O_Si_bridges": 42, "oxygens_on_one_Si": 12, "O_O_bonds": 0}, "structure_from_the_learned_potentials": {"cell_angstrom": [10.5, 10.5, 29.0], "elements": "O Si Si O O Si Si O O Si O O Si O O O O O Si O O O O O O O O O Si O O Si O O O Si Si O O O Si O O O Si O O Si O O Si Si Si O Si O O O O Si O O Si Si Si O Si Si O O O O O O Hf O Hf Hf O O O O Hf Hf O Hf O O O O O O Hf Hf O O Hf Hf O O Hf O O Hf Hf O O O O Hf Hf O O Hf O O Hf O O O O O Hf O O Hf O Hf O Hf O O O O Hf O O O Hf O O O O Hf O O Al Al Al O O O Al O O O Nb O Nb O O O O Al Al O", "tags": "0111010000010110100011110101010100000000111101111010001110010101110110011122112221212211122212112211221222211112112111221212121112222212112211211111111111111111111111", "positions_angstrom": [[0.079, 10.281, 7.839], [7.621, 5.863, 10.67], [10.408, 6.326, 14.472], [0.699, 3.779, 10.012], [1.404, 2.57, 7.635], [7.361, 3.681, 9.064], [5.028, 10.358, 7.203], [2.867, 2.865, 5.525], [10.083, 4.404, 7.859], [9.795, 4.608, 6.247], [2.537, 8.238, 8.608], [6.184, 5.767, 11.451], [1.362, 2.436, 6.014], [9.195, 9.598, 11.888], [5.565, 1.257, 11.169], [9.0, 10.304, 5.68], [8.136, 7.341, 10.973], [5.268, 10.115, 8.782], [1.043, 3.939, 8.435], [8.203, 4.44, 5.896], [8.513, 9.275, 9.379], [9.48, 4.944, 13.953], [4.557, 3.76, 11.95], [0.668, 8.948, 10.271], [4.459, 1.349, 6.9], [10.035, 2.887, 12.113], [0.972, 0.906, 5.623], [3.824, 10.016, 11.289], [0.024, 10.211, 6.202], [3.58, 6.218, 12.181], [4.045, 9.175, 6.67], [5.81, 2.789, 11.586], [6.815, 3.069, 7.679], [0.403, 8.743, 5.68], [2.076, 5.134, 8.04], [9.358, 0.05, 8.891], [3.682, 5.298, 8.262], [0.218, 3.483, 5.487], [10.279, 6.094, 5.798], [7.656, 1.917, 5.56], [2.915, 0.038, 12.576], [1.351, 0.269, 12.065], [8.855, 4.941, 11.228], [4.116, 5.324, 9.804], [0.621, 7.326, 6.42], [7.463, 5.327, 9.122], [0.382, 2.476, 14.73], [5.256, 10.312, 10.487], [6.489, 9.389, 11.043], [2.228, 7.192, 6.21], [0.124, 10.139, 11.206], [4.264, 2.882, 6.371], [7.805, 0.562, 6.425], [8.265, 0.832, 7.97], [9.714, 3.611, 10.726], [6.265, 3.372, 10.169], [8.715, 2.97, 9.616], [6.435, 10.212, 6.421], [4.238, 3.925, 7.628], [2.186, 9.447, 15.211], [4.31, 6.599, 7.509], [1.37, 6.526, 10.434], [3.308, 7.849, 7.219], [4.598, 5.309, 11.356], [1.168, 7.707, 9.352], [10.055, 0.772, 10.161], [7.058, 3.302, 6.108], [8.048, 8.93, 10.888], [2.692, 9.359, 13.689], [5.545, 3.432, 5.492], [0.199, 7.421, 8.005], [8.157, 3.306, 15.73], [8.737, 10.472, 16.079], [4.496, 7.108, 19.833], [4.146, 3.657, 21.987], [0.264, 3.66, 23.462], [5.719, 8.778, 19.258], [3.108, 7.151, 17.406], [5.561, 5.412, 21.504], [3.032, 5.407, 21.699], [2.706, 0.156, 23.51], [9.262, 5.485, 18.051], [6.809, 1.906, 23.088], [0.288, 5.204, 19.395], [8.283, 5.408, 21.7], [6.81, 8.906, 23.088], [2.304, 8.006, 15.856], [4.274, 8.83, 17.849], [5.686, 0.527, 15.802], [7.955, 7.156, 23.512], [5.515, 3.66, 23.46], [5.559, 1.91, 21.502], [10.398, 1.328, 16.129], [1.561, 8.905, 23.089], [1.873, 5.737, 18.274], [9.556, 3.603, 19.846], [1.56, 5.406, 23.09], [4.147, 7.158, 21.989], [9.537, 2.246, 17.701], [1.251, 1.157, 17.596], [1.56, 1.906, 23.088], [0.264, 0.16, 23.461], [4.345, 5.364, 17.807], [9.398, 3.657, 21.988], [9.396, 7.159, 21.988], [0.264, 7.162, 23.464], [0.31, 1.911, 21.504], [1.592, 0.202, 19.79], [9.543, 0.16, 19.817], [0.274, 9.084, 19.443], [5.73, 5.434, 19.335], [3.033, 8.906, 21.7], [6.615, 5.53, 14.704], [8.07, 3.703, 17.916], [7.956, 0.156, 23.51], [1.508, 3.453, 19.284], [0.25, 1.795, 19.36], [4.314, 3.693, 19.786], [2.705, 7.154, 23.512], [3.032, 1.909, 21.699], [9.872, 7.157, 19.869], [8.282, 8.908, 21.7], [2.945, 10.471, 18.277], [2.706, 3.656, 23.513], [1.864, 8.601, 18.378], [9.396, 0.158, 21.986], [4.32, 0.141, 19.834], [5.599, 1.942, 19.341], [6.657, 0.139, 19.057], [4.145, 0.158, 21.987], [5.514, 0.161, 23.46], [0.311, 5.412, 21.505], [8.282, 1.908, 21.698], [5.514, 7.16, 23.463], [4.116, 1.834, 15.35], [0.311, 8.91, 21.504], [2.98, 0.108, 16.054], [6.8, 2.068, 17.665], [6.811, 5.406, 23.089], [5.561, 8.91, 21.505], [7.07, 7.105, 19.287], [6.853, 3.689, 19.573], [7.956, 3.656, 23.512], [3.044, 3.787, 18.075], [2.758, 3.416, 16.039], [1.791, 4.549, 13.274], [2.435, 4.908, 14.976], [1.831, 6.156, 12.113], [8.645, 7.108, 18.471], [4.014, 1.898, 17.885], [5.315, 3.403, 15.36], [6.819, 8.877, 17.385], [9.668, 8.873, 16.028], [3.543, 1.269, 13.485], [0.569, 9.869, 15.456], [3.81, 5.894, 15.559], [7.625, 4.133, 14.214], [6.665, 5.099, 17.373], [7.014, 0.172, 17.009], [0.662, 6.925, 13.182], [0.923, 5.621, 15.524], [9.562, 8.472, 17.759], [6.91, 2.992, 12.812], [5.373, 5.072, 16.023], [0.285, 3.634, 13.462], [9.441, 7.422, 15.159]]}, "structure_after_r2SCAN": {"cell_angstrom": [10.5, 10.5, 29.0], "elements": "O Si Si O O Si Si O O Si O O Si O O O O O Si O O O O O O O O O Si O O Si O O O Si Si O O O Si O O O Si O O Si O O Si Si Si O Si O O O O Si O O Si Si Si O Si Si O O O O O O Hf O Hf Hf O O O O Hf Hf O Hf O O O O O O Hf Hf O O Hf Hf O O Hf O O Hf Hf O O O O Hf Hf O O Hf O O Hf O O O O O Hf O O Hf O Hf O Hf O O O O Hf O O O Hf O O O O Hf O O Al Al Al O O O Al O O O Nb O Nb O O O O Al Al O", "tags": "0111010000010110100011110101010100000000111101111010001110010101110110011122112221212211122212112211221222211112112111221212121112222212112211211111111111111111111111", "positions_angstrom": [[0.079, 10.281, 7.839], [7.62, 5.81, 10.733], [10.633, 5.641, 14.396], [0.663, 3.763, 10.028], [1.404, 2.57, 7.635], [7.332, 3.666, 9.06], [5.028, 10.358, 7.203], [2.867, 2.865, 5.525], [10.083, 4.404, 7.859], [9.795, 4.608, 6.247], [2.537, 8.238, 8.608], [6.18, 5.711, 11.478], [1.362, 2.436, 6.014], [9.196, 9.554, 11.888], [5.324, 1.154, 11.046], [9.0, 10.304, 5.68], [8.152, 7.291, 10.992], [5.268, 10.115, 8.782], [1.043, 3.939, 8.435], [8.203, 4.44, 5.896], [8.527, 9.256, 9.38], [9.832, 4.231, 13.976], [4.616, 3.649, 11.962], [0.641, 8.873, 10.275], [4.459, 1.349, 6.9], [9.866, 2.614, 11.995], [0.972, 0.906, 5.623], [3.789, 9.709, 11.085], [0.024, 10.211, 6.202], [3.558, 6.021, 12.188], [4.045, 9.175, 6.67], [5.768, 2.614, 11.483], [6.815, 3.069, 7.679], [0.403, 8.743, 5.68], [2.076, 5.134, 8.04], [9.358, 0.05, 8.891], [3.682, 5.298, 8.262], [0.218, 3.483, 5.487], [10.279, 6.094, 5.798], [7.656, 1.917, 5.56], [2.866, -0.299, 12.344], [1.361, 0.246, 11.935], [8.795, 4.816, 11.341], [4.136, 5.269, 9.803], [0.621, 7.326, 6.42], [7.472, 5.298, 9.181], [0.481, 1.655, 14.379], [5.22, 10.178, 10.427], [6.501, 9.354, 11.036], [2.228, 7.192, 6.21], [0.099, 10.089, 11.165], [4.264, 2.882, 6.371], [7.805, 0.562, 6.425], [8.265, 0.832, 7.97], [9.663, 3.53, 10.7], [6.207, 3.281, 10.104], [8.69, 2.947, 9.564], [6.435, 10.212, 6.421], [4.238, 3.925, 7.628], [2.126, 8.755, 14.777], [4.31, 6.599, 7.509], [1.395, 6.454, 10.346], [3.308, 7.849, 7.219], [4.629, 5.19, 11.354], [1.174, 7.678, 9.325], [10.051, 0.746, 10.153], [7.058, 3.302, 6.108], [8.052, 8.884, 10.878], [2.482, 8.888, 13.22], [5.545, 3.432, 5.492], [0.199, 7.421, 8.005], [8.231, 2.455, 15.368], [8.655, 9.626, 15.693], [4.418, 6.197, 19.5], [4.02, 2.715, 21.587], [0.138, 2.718, 23.061], [5.571, 7.869, 18.845], [2.906, 6.253, 16.833], [5.436, 4.47, 21.104], [2.906, 4.465, 21.299], [2.58, -0.786, 23.109], [9.21, 4.58, 17.639], [6.684, 0.964, 22.687], [0.191, 4.292, 19.012], [8.157, 4.466, 21.299], [6.685, 7.964, 22.687], [2.458, 7.299, 15.249], [4.083, 7.861, 17.48], [5.645, -0.331, 15.443], [7.829, 6.214, 23.111], [5.389, 2.718, 23.059], [5.433, 0.968, 21.102], [10.302, 0.526, 15.727], [1.435, 7.963, 22.688], [1.818, 4.862, 18.011], [9.415, 2.684, 19.442], [1.435, 4.464, 22.689], [4.021, 6.216, 21.588], [9.411, 1.308, 17.345], [1.143, 0.309, 17.191], [1.434, 0.964, 22.687], [0.139, -0.782, 23.06], [4.255, 4.518, 17.437], [9.272, 2.715, 21.587], [9.271, 6.217, 21.587], [0.138, 6.22, 23.063], [0.184, 0.969, 21.103], [1.48, -0.745, 19.36], [9.434, -0.762, 19.431], [0.15, 8.164, 19.042], [5.622, 4.557, 18.966], [2.907, 7.964, 21.299], [6.84, 4.766, 14.49], [7.988, 2.783, 17.617], [7.83, -0.786, 23.11], [1.371, 2.544, 18.897], [0.145, 0.875, 18.955], [4.196, 2.785, 19.412], [2.579, 6.212, 23.112], [2.906, 0.967, 21.298], [9.759, 6.226, 19.471], [8.156, 7.966, 21.299], [2.818, 9.549, 17.842], [2.581, 2.714, 23.112], [1.62, 7.746, 17.76], [9.27, -0.784, 21.586], [4.196, -0.79, 19.41], [5.492, 1.03, 18.944], [6.55, -0.774, 18.678], [4.02, -0.784, 21.586], [5.388, -0.78, 23.06], [0.186, 4.47, 21.104], [8.157, 0.966, 21.297], [5.388, 6.218, 23.062], [4.142, 1.107, 15.194], [0.185, 7.968, 21.103], [2.924, -0.66, 15.687], [6.712, 1.181, 17.307], [6.685, 4.464, 22.688], [5.435, 7.968, 21.104], [6.97, 6.226, 18.904], [6.725, 2.776, 19.227], [7.831, 2.714, 23.111], [2.948, 2.97, 17.753], [2.745, 2.709, 15.719], [1.905, 3.946, 13.022], [2.664, 4.171, 14.619], [1.859, 5.891, 11.934], [8.534, 6.182, 18.072], [3.921, 1.03, 17.492], [5.317, 2.635, 15.141], [6.621, 7.986, 16.968], [9.618, 8.102, 15.764], [3.578, 0.783, 13.312], [0.506, 9.069, 15.126], [4.006, 5.17, 15.161], [7.949, 3.497, 13.916], [6.65, 4.261, 17.09], [6.938, -0.731, 16.645], [0.686, 6.369, 13.087], [1.308, 5.076, 15.405], [9.338, 7.664, 17.464], [6.985, 2.554, 12.565], [5.481, 4.291, 15.696], [0.489, 2.942, 13.248], [9.516, 6.564, 15.075]]}, "run_times": ["melt and quench of 2 cells with the learned potential PET-MAD, 64 runs (166 atoms): 2,433 to 7,485 s each on 4 vCPUs (AMD EPYC, Intel Xeon).", "r²SCAN relaxation, 128 runs (166 atoms): 93 to 1,123 s each on 16 vCPUs (AMD EPYC, Intel Xeon).", "HSE06 single point, 4 runs (166 atoms): 483 to 681 s each on 16 vCPUs (AMD EPYC)."]}